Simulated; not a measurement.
{"formula": "Ca2CoIrO6", "space_group": "P-1", "property": "lattice thermal conductivity", "of": {"temperature_K": 300}, "method": {"name": "harmonic phonons by finite displacements in r²SCAN+U", "program": "Our DFT code for the forces and phonopy 4.13 for the interpolation, with our own scripts for the force constants and sums", "known_error": "In our tests of r²SCAN, 11 of 136 crystals with a measured structure had an imaginary mode, and in 7 crystals whose lowest mode was at 20i to 73i cm⁻¹, VASP's lay within 9 cm⁻¹ of it."}, "notes": ["Wavevectors q are in the reciprocal axes of the conventional cell.", "The values leave out spin–orbit coupling.", "The remaining notes are on the crystal's structure and ground state.", "The crystal's structure is within 0.1 Å of space group C2/m.", "With spin–orbit coupling a gap in r²SCAN+U is usually too narrow, so it needn't be nearer the real one than the gap without.", "The magnetic orders were compared without spin–orbit coupling, which is strong on Ir, and can change which is lowest.", "r²SCAN+U can choose the wrong magnetic order, or give one to a crystal that really has none.", "With a U, an order of the d orbitals can distort a crystal far more than it really does."], "caution": "Some of these results are doubtful; see the notes after them.", "values": {"conductivity_W_per_m_K": null}, "structure": {"cell": {"a": 5.422, "b": 5.446, "c": 5.488, "alpha": 90.52, "beta": 119.33, "gamma": 119.76}, "sites": [["Ca", "2i", 0.4819, 0.2475, 0.7315], ["Co", "1a", 0, 0, 0], ["Ir", "1g", 0, 0.5, 0.5], ["O", "2i", 0.0086, 0.8002, 0.3152], ["O", "2i", 0.1051, 0.7426, 0.8406], ["O", "2i", 0.4862, 0.6859, 0.6819]], "relaxed_in": "r²SCAN+U (U = 2.3 eV on Co)", "starting_structure": "a calculated one from the Alexandria database"}, "ground_state": {"method": "r²SCAN+U", "program": "our DFT code", "energy_above_hull_meV_per_atom": 33, "magnetic_order": "antiferromagnetic"}, "notes_on_the_results": {"notes": ["No conductivity was calculated, since the Boltzmann equation needs every phonon to be real.", "There are imaginary modes at 2 of the 8 wavevectors that were calculated. The lowest calculated mode is 125i cm⁻¹ at q = (1/2, 1/2, 1/2). It has 58% of its kinetic energy on O and 42% on Ca. O moves furthest. So the crystal would distort at 0 K, unless zero-point motion prevents it. Heat can make such a structure stable, which harmonic phonons can't show.", "Its d or f orbitals are ordered, and how its modes split depends on which of their states the search found.", "The remaining notes are on the crystal's structure and ground state.", "The crystal's relaxation began in space group C2/m with 10 atoms in the primitive cell, and didn't keep that symmetry.", "Another structure of this formula, one from the Materials Project in space group P2_1/c, lies 26 meV per atom below the crystal.", "The crystal has moments on Ir, which has no U, and in our tests on such compounds the gap in r²SCAN+U was typically a third of HSE06's."]}, "run_times": {"this_property": ["Our DFT code, r²SCAN+U single point, 151 runs (spin-polarised): from 32 s (20 atoms, 256 k-points) to 4.8 min (40 atoms, 128 k-points) on 16 vCPUs, summing to 5.3 h.", "Our DFT code, PBEsol+U single point, 8 runs (20 atoms, spin-polarised): from 9 s to 17 s (both of those: 24 k-points, light settings) on 4 vCPUs (AMD EPYC), summing to 94 s.", "Our DFT code, PBEsol+U single point, 2 runs (20 atoms, spin-polarised): 23 s (192 k-points) and 35 s (180 k-points) on 16 vCPUs (Intel Xeon).", "Our DFT code, PBEsol+U search for the lowest filling of the orbitals, 2 runs (20 atoms, 12 k-points, spin-polarised, light settings): 7 to 52 s each on 4 vCPUs (AMD EPYC).", "Our DFT code, PBEsol+U relaxation (20 atoms, 90 k-points, spin-polarised, 6 steps): 24 s on 16 vCPUs (Intel Xeon).", "Our DFT code, PBEsol+U single point with band energies, 2 runs (20 atoms, 180 k-points, spin-polarised): 25 s (bands at 76 k-points) and 33 s (bands at 275 k-points) on 16 vCPUs (Intel Xeon).", "Our DFT code, PBEsol+U DFPT permittivity and Born charges with their ground state (20 atoms, 180 k-points, further k-points of its own for the field's response, spin-polarised): 15 min on 16 vCPUs (Intel Xeon).", "phonopy, phonon spectrum and thermal properties from given force constants (10 atoms): 4 s on 4 vCPUs (AMD EPYC).", "phonopy, phonon density of states from given force constants (10 atoms): 2 s on 4 vCPUs (AMD EPYC).", "Together these used 90 vCPU-hours."]}}